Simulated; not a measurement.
{"formula": "MoCoIr2", "space_group": "Amm2", "property": "magnetic ground state among collinear orders", "method": {"name": "r²SCAN", "program": "dft", "known_error": "On metals of V to Ni other than oxides and halides in our tests, it told rightly whether a magnet has a net moment or is an antiferromagnet in 82 of 96, made strong magnets' net moments 14% too large on average, and gave moments to 13 of 22 that have no magnetic order. Its competing phases and elements may have used any of our builds. Put on one zero, their energies agreed within 0.13 meV per atom in nine of ten, but about one magnetic run in fifty ended in another state."}, "notes": ["The moments are spins alone, and a site's is that within a sphere whose radius is about 0.4 of its atom's shortest bond.", "A label such as Mo1 counts that element's sites, in the structure's order.", "The values with spin–orbit coupling rest on a further run, with no atom moved and the spins started along c. All the others leave it out.", "r²SCAN puts the magnetic metals Cr, Fe and Co too low in energy beside many of their compounds, so one that has been made can seem unstable, most of all where that element is among its competing phases.", "Plain r²SCAN's moments in the antiferromagnetic metals that we tested were about right where the measured ones are large, but 1 to 2 μB too high where those are about 2 μB or less. Plain r²SCAN also gives moments, small or large, to many metals that have no magnetic order."], "caution": "Some of these results are doubtful; see the notes after them.", "values": {"magnetic_order": "antiferromagnetic", "kind_of_order_is_decided_in_this_method": true, "net_moment_μB_per_formula_unit": 0.0, "site_moments_μB": {"Mo1": [0.06, -0.06], "Mo2": [0.06, -0.06], "Co": [1.66, -1.66], "Ir1": [0.07, -0.07], "Ir2": [0.09, -0.09]}, "with_spin_orbit": {"sizes_of_spin_moments_μB": {"Co": 1.65}}, "without_it_on_the_same_k_points": {"sizes_of_spin_moments_μB": {"Co": 1.66}}, "list_of_orders": [{"order": "the ground state's order (spins opposed in none of the Co–Co pairs at 2.71 Å, none at 4.31 Å and all at 4.68 Å)", "energy_meV_per_magnetic_atom": -19.0}, {"order": "parallel spins", "energy_meV_per_magnetic_atom": 0}, {"order": "spins opposed in half of the Co–Co pairs at 2.71 Å, none at 4.31 Å and half at 4.68 Å", "energy_meV_per_magnetic_atom": 26}, {"order": "spins opposed in none of the Co–Co pairs at 2.71 Å, all at 4.31 Å and all at 4.68 Å", "energy_meV_per_magnetic_atom": 35}, {"order": "spins opposed in all of the Co–Co pairs at 2.71 Å, none at 4.31 Å and none at 4.68 Å", "energy_meV_per_magnetic_atom": 62}]}, "structure": {"cell": {"a": 4.307, "b": 5.437, "c": 9.343}, "sites": [["Mo", "2a", 0, 0, 0], ["Mo", "2b", 0.5, 0, 0.3296], ["Co", "4d", 0, 0.2479, 0.2485], ["Ir", "2a", 0, 0, 0.4976], ["Ir", "2b", 0.5, 0, 0.8333], ["Ir", "4e", 0.5, 0.2501, 0.5893]], "relaxed_in": "r²SCAN", "starting_structure": "a calculated one from the Open Quantum Materials Database"}, "ground_state": {"method": "r²SCAN", "program": "dft", "energy_above_hull_meV_per_atom": 43}, "notes_on_the_results": {"notes": ["By their coarse meshes of k-points, the list's energies can be several meV off.", "Spins are parallel out to 4.31 Å, and opposed in all of the Co–Co pairs at 4.67 Å and in none at 5.08 Å. The spins form alternating (001) layers, 4.7 Å apart.", "This is the lowest state found from 12 collinear starts. The list's distances and energies, per Co, are from rougher runs with fewer k-points, on the structure relaxed from parallel spins. With the two compared states relaxed and with the full k-points, this state lies 19.8 meV per Co below parallel spins. The list leaves out further states, from +43 up."]}}